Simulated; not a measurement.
{"formula": "Yb2CdS4", "space_group": "Fd-3m", "property": "relaxed structure and ground state", "method": {"name": "B3LYP", "program": "dft", "in_general": "The crystal is relaxed with density functional theory in a plane-wave PAW code, using B3LYP, a hybrid functional that was fitted to molecules, with a fifth of exact exchange, with spin. DFT starts from a learned potential's guess (PET-MAD or PET-OMat) where that lies near the starting structure, and from the starting structure too where the guess goes far. A few collinear magnetic orders are tried wherever a moment survives, and the relaxation keeps the starting symmetry unless such an order lowers it. All this is at 0 K, for perfectly ordered crystals, without zero-point energy, spin–orbit coupling, a Hubbard U or long-range dispersion forces. Here r²SCAN relaxes each crystal first and searches its magnetic orders. B3LYP then relaxes it again on a coarser k-mesh, and its energy is corrected to the usual mesh by the change that r²SCAN shows between the two. In HSE06, where we tested it, that leaves an error of about 2 meV per atom in an insulator, and up to 20 in a metal. Where both functionals give a crystal no moments and a gap of over 0.15 eV, and r²SCAN shows that the coarser mesh displaces its structure, that is corrected in the same way."}, "notes": ["Yb's 4f electrons are in the valence. Functionals often place such levels poorly, and we haven't tested B3LYP on them."], "caution": "Some of these results are doubtful; see the notes after them.", "values": {"volume_Å3_per_atom": 25.51, "density_g_per_cm3": 5.46, "formation_energy_eV_per_atom": -1.646, "band_gap_eV": 1.73, "least_direct_gap_eV": 1.81, "magnetic_order": "antiferromagnetic", "net_spin_moment_μB_per_formula_unit": 0.0, "largest_atomic_spin_moment_μB": 0.95}, "structure": {"origin_choice": 2, "cell": {"a": 11.263}, "sites": [["Yb", "16c", 0, 0, 0], ["Cd", "8b", 0.375, 0.375, 0.375], ["S", "32e", 0.2415, 0.2415, 0.2415]], "relaxed_in": "B3LYP", "starting_structure": "a calculated one from the Materials Project", "before_relaxation": {"space_group": "Fd-3m", "origin_choice": 2, "cell": {"a": 11.348}, "sites": [["Yb", "16c", 0, 0, 0], ["Cd", "8b", 0.375, 0.375, 0.375], ["S", "32e", 0.2451, 0.2451, 0.2451]]}}, "notes_on_the_results": {"notes": ["Relaxed Yb₂CdS₄: space group Fd-3m, 14 atoms in the primitive cell, 25.51 Å³ per atom, 5.46 g/cm³", "Neighbours: Yb has 6 S at 2.72 Å [YbS₆ octahedron, angles 86 to 94°]. Cd has 4 S at 2.60 Å [CdS₄ tetrahedron]. S has 1 Cd at 2.60 Å and 3 Yb at 2.72 Å. The shortest Yb–Yb distance is 3.98 Å.", "Formation energy: −1.646 eV per atom, from fcc Yb (space group Fm-3m), hcp Cd (space group P6_3/mmc) and orthorhombic S₈ (space group Fddd).", "Magnetism: undecided, since the lowest states are too close to rank with confidence. One has a net moment of 1.0 μB per formula unit, and the results here are for another, which is antiferromagnetic, with no net moment. That doubt is from r²SCAN's search. Spins are opposed in 2/3 of the Yb–Yb pairs at 3.98 Å. The spins form alternating (100) layers, 2.8 Å apart. The moments within atomic spheres, whose radii are about 0.4 of each atom's shortest bond and so grow with it, are Yb ±0.95 μB. r²SCAN searched the magnetic orders from 14 collinear starts, and its best with opposed spins was then relaxed in B3LYP, as were parallel spins. In B3LYP it lies 902 meV per Yb below them. Only one of the two has a gap, so they may differ in the state of their orbitals and not just in the coupling of their spins. r²SCAN ranked the orders without a gap, which changes the couplings, so an order that wasn't tried in B3LYP may lie lower. Their moments differ in size, with 0.59 μB on an atom of Yb for parallel spins and 0.95 for opposed, so they may differ in their spin state too. So that difference isn't given as the energy between orders. In r²SCAN itself, the best order with opposed spins lies 28 meV per Yb below parallel spins.", "B3LYP began from r²SCAN's result, and ran on a coarser k-mesh. r²SCAN makes this crystal a metal, unlike B3LYP, so it can't correct the energy for that mesh, which may leave it off by a few meV per atom.", "r²SCAN had relaxed the crystal to 24.55 Å³ per atom.", "The first relaxation, in r²SCAN, ended with no gap, so B3LYP was also started from the starting structure. That start ended within 4 meV per atom of the first, which is too near to rank them on these k-meshes. The first one's result is given.", "Band gap (B3LYP): 1.73 eV, indirect, from Γ to X. The least direct gap is 1.81 eV, at Γ. On this structure r²SCAN has no gap."]}, "run_times": {"this_calculation": ["r²SCAN single point, 35 runs: from 7 s (14 atoms, 5×5×5 k-mesh, light settings) to 8.4 min (14 atoms, 4×4×4 k-mesh, spin-polarised, light settings) on 4 vCPUs, summing to 41 min.", "r²SCAN single point, 17 runs (spin-polarised): from 26 s to 5.5 min (both of those: 14 atoms, 7×7×7 k-mesh) on 16 vCPUs, summing to 34 min.", "r²SCAN relaxation, 3 runs (14 atoms, 5×5×5 k-mesh, spin-polarised): from 77 s (6 steps) to 2.4 min (4 steps) on 16 vCPUs, summing to 5.2 min.", "B3LYP single point, 3 runs (spin-polarised): from 4.2 min to 13 min (both of those: 14 atoms, 4×4×4 k-mesh) on 32 vCPUs (AMD EPYC), summing to 28 min.", "B3LYP single point, 3 runs (14 atoms, spin-polarised): from 2.0 min (16 k-points) to 22 min (75 k-points) on 16 vCPUs, summing to 27 min.", "B3LYP relaxation, 3 runs (spin-polarised, 5 steps): from 6.3 min to 36 min (both of those: 14 atoms, 4×4×4 k-mesh) on 32 vCPUs (AMD EPYC), summing to 70 min.", "B3LYP relaxation (14 atoms, 16 k-points, spin-polarised, 5 steps): 6.5 min on 16 vCPUs (Intel Xeon).", "r²SCAN single point with band energies (14 atoms, 245 k-points, bands at 116 k-points, spin-polarised): 2.4 min on 16 vCPUs (Intel Xeon).", "B3LYP single point with band energies (14 atoms, 75 k-points, bands at 3 k-points, spin-polarised): 27 min on 16 vCPUs (Intel Xeon).", "Together these used 82 vCPU-hours."]}}